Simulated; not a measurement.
{"series": "Responses to fields and strains: HfO2 with n Mg on cation sites and n Mo on cation sites, in a cell of 32 formula units, stress-free", "what_changes": "the number n", "about": "These values are gathered from the members' own records, and the series may have further members that aren't given here. A pair of members is compared in the methods that have both. The methods disagree on it if two put it in opposite orders, each by more than any stated margin, and it's otherwise too close to tell if one is within that margin. Signs are counted likewise. A percentage is null where the mean size is within the margin. Agreement between methods doesn't show that they're right.", "quantities": [{"quantity": "the polar phase's mean static permittivity", "methods_and_checks": ["DFT, for one domain at 0 K, from structures that the learned potential PET-MAD proposed. Each functional has its own relaxations. Against measurements, the static permittivity of stress-free cells in r²SCAN+rVV10 had errors of −31 to +145% (8 values) in HfO2 and its alloys and −11 to +27% (6 values) in ZrO2 and its alloys."], "members": [{"member": "n = 0 (Hf32O64)", "r²SCAN+rVV10": 20.9, "r²SCAN": 21.6, "PBEsol": 22.3, "LDA": 21.1, "HSE06": 20.8}, {"member": "n = 1 (Hf30MgMoO64)", "r²SCAN+rVV10": 22.2, "r²SCAN": 23.1, "PBEsol": 23.6, "LDA": 22.2, "HSE06": 22.6}, {"member": "n = 2 (Hf28Mg2Mo2O64)", "r²SCAN+rVV10": 22.7, "r²SCAN": 23.7, "PBEsol": 24.3, "LDA": 22.7, "HSE06": 23.4}], "agreement": {"margin": 0.2, "all methods": {"on_each_member's_sign": {"agree": 3, "disagree": 0}, "on_each_pair's_order": {"agree": 3, "disagree": 0}}, "r²SCAN against r²SCAN+rVV10": {"on_each_member's_sign": {"agree": 3, "disagree": 0}, "on_each_pair's_order": {"agree": 3, "disagree": 0}, "mean_difference": 0.867, "mean_absolute_difference_as_percent_of_the_mean_size": 4.0, "mean_absolute_difference_in_changes_between_members_as_percent_of_their_mean_size": 16.7}, "PBEsol against r²SCAN+rVV10": {"on_each_member's_sign": {"agree": 3, "disagree": 0}, "on_each_pair's_order": {"agree": 3, "disagree": 0}, "mean_difference": 1.47, "mean_absolute_difference_as_percent_of_the_mean_size": 6.7, "mean_absolute_difference_in_changes_between_members_as_percent_of_their_mean_size": 11.1}, "LDA against r²SCAN+rVV10": {"on_each_member's_sign": {"agree": 3, "disagree": 0}, "on_each_pair's_order": {"agree": 3, "disagree": 0}, "mean_difference": 0.0667, "mean_absolute_difference_as_percent_of_the_mean_size": 0.3, "mean_absolute_difference_in_changes_between_members_as_percent_of_their_mean_size": 11.1}, "HSE06 against r²SCAN+rVV10": {"on_each_member's_sign": {"agree": 3, "disagree": 0}, "on_each_pair's_order": {"agree": 3, "disagree": 0}, "mean_difference": 0.333, "mean_absolute_difference_as_percent_of_the_mean_size": 1.8, "mean_absolute_difference_in_changes_between_members_as_percent_of_their_mean_size": 44.4}}}, {"quantity": "the polar phase's e33, in C/m²", "methods_and_checks": ["DFT, for one domain at 0 K, from structures that the learned potential PET-MAD proposed. Each functional has its own relaxations. Signs are for an axis along the polarisation, as counted from the fluorite structure. This quantity wasn't checked against measurements in HfO2 or ZrO2."], "members": [{"member": "n = 0 (Hf32O64)", "r²SCAN+rVV10": -1.4, "r²SCAN": -1.27, "PBEsol": -1.34, "LDA": -1.47, "HSE06": -1.3}, {"member": "n = 1 (Hf30MgMoO64)", "r²SCAN+rVV10": -1.47, "r²SCAN": -1.46, "PBEsol": -1.41, "LDA": -1.48, "HSE06": -1.61}, {"member": "n = 2 (Hf28Mg2Mo2O64)", "r²SCAN+rVV10": -1.53, "r²SCAN": -1.53, "PBEsol": -1.46, "LDA": -1.53, "HSE06": -1.73}], "agreement": {"margin": 0.015, "all methods": {"on_each_member's_sign": {"agree": 3, "disagree": 0}, "on_each_pair's_order": {"agree": 2, "disagree": 0, "too_close_to_tell": 1}}, "r²SCAN against r²SCAN+rVV10": {"on_each_member's_sign": {"agree": 3, "disagree": 0}, "on_each_pair's_order": {"agree": 3, "disagree": 0}, "mean_difference": 0.0467, "mean_absolute_difference_as_percent_of_the_mean_size": 3.2, "mean_absolute_difference_in_changes_between_members_as_percent_of_their_mean_size": 100.0}, "PBEsol against r²SCAN+rVV10": {"on_each_member's_sign": {"agree": 3, "disagree": 0}, "on_each_pair's_order": {"agree": 3, "disagree": 0}, "mean_difference": 0.0633, "mean_absolute_difference_as_percent_of_the_mean_size": 4.3, "mean_absolute_difference_in_changes_between_members_as_percent_of_their_mean_size": 7.7}, "LDA against r²SCAN+rVV10": {"on_each_member's_sign": {"agree": 3, "disagree": 0}, "on_each_pair's_order": {"agree": 2, "disagree": 0, "too_close_to_tell": 1}, "mean_difference": -0.0267, "mean_absolute_difference_as_percent_of_the_mean_size": 1.8, "mean_absolute_difference_in_changes_between_members_as_percent_of_their_mean_size": 53.8}, "HSE06 against r²SCAN+rVV10": {"on_each_member's_sign": {"agree": 3, "disagree": 0}, "on_each_pair's_order": {"agree": 3, "disagree": 0}, "mean_difference": -0.08, "mean_absolute_difference_as_percent_of_the_mean_size": 10.0, "mean_absolute_difference_in_changes_between_members_as_percent_of_their_mean_size": 230.8}}}, {"quantity": "the polar phase's d33 with its plane clamped, in pm/V", "methods_and_checks": ["DFT, for one domain at 0 K, from structures that the learned potential PET-MAD proposed. Each functional has its own relaxations. Signs are for an axis along the polarisation, as counted from the fluorite structure. This quantity wasn't checked against measurements in HfO2 or ZrO2."], "members": [{"member": "n = 0 (Hf32O64)", "r²SCAN+rVV10": -3.42, "r²SCAN": -3.1, "PBEsol": -3.42, "LDA": -3.64, "HSE06": -3.11}, {"member": "n = 1 (Hf30MgMoO64)", "r²SCAN+rVV10": -3.75, "r²SCAN": -3.73, "PBEsol": -3.74, "LDA": -3.78, "HSE06": -4.11}, {"member": "n = 2 (Hf28Mg2Mo2O64)", "r²SCAN+rVV10": -4.0, "r²SCAN": -4.04, "PBEsol": -4.01, "LDA": -4.02, "HSE06": -4.64}], "agreement": {"margin": 0.05, "all methods": {"on_each_member's_sign": {"agree": 3, "disagree": 0}, "on_each_pair's_order": {"agree": 3, "disagree": 0}}, "r²SCAN against r²SCAN+rVV10": {"on_each_member's_sign": {"agree": 3, "disagree": 0}, "on_each_pair's_order": {"agree": 3, "disagree": 0}, "mean_difference": 0.1, "mean_absolute_difference_as_percent_of_the_mean_size": 3.4, "mean_absolute_difference_in_changes_between_members_as_percent_of_their_mean_size": 62.1}, "PBEsol against r²SCAN+rVV10": {"on_each_member's_sign": {"agree": 3, "disagree": 0}, "on_each_pair's_order": {"agree": 3, "disagree": 0}, "mean_difference": 0.0, "mean_absolute_difference_as_percent_of_the_mean_size": 0.2, "mean_absolute_difference_in_changes_between_members_as_percent_of_their_mean_size": 3.4}, "LDA against r²SCAN+rVV10": {"on_each_member's_sign": {"agree": 3, "disagree": 0}, "on_each_pair's_order": {"agree": 3, "disagree": 0}, "mean_difference": -0.09, "mean_absolute_difference_as_percent_of_the_mean_size": 2.4, "mean_absolute_difference_in_changes_between_members_as_percent_of_their_mean_size": 34.5}, "HSE06 against r²SCAN+rVV10": {"on_each_member's_sign": {"agree": 3, "disagree": 0}, "on_each_pair's_order": {"agree": 3, "disagree": 0}, "mean_difference": -0.23, "mean_absolute_difference_as_percent_of_the_mean_size": 11.7, "mean_absolute_difference_in_changes_between_members_as_percent_of_their_mean_size": 163.8}}}, {"quantity": "the tetragonal phase's mean static permittivity", "methods_and_checks": ["DFT, for one domain at 0 K, from structures that the learned potential PET-MAD proposed. Each functional has its own relaxations. Against measurements, the static permittivity of stress-free cells in r²SCAN+rVV10 had errors of −31 to +145% (8 values) in HfO2 and its alloys and −11 to +27% (6 values) in ZrO2 and its alloys."], "members": [{"member": "n = 0 (Hf32O64)", "r²SCAN+rVV10": 79.6, "r²SCAN": 122.1, "PBEsol": 85.4, "LDA": 56.2, "HSE06": 81.3}, {"member": "n = 1 (Hf30MgMoO64)", "note": "In r²SCAN, PBEsol and HSE06 the tetragonal cell has distorted with the cell's own period, and only 70 to 73% of the Hf and Zr that could have eight bonds keep them. That can halve its permittivity. In r²SCAN+rVV10 the tetragonal cell would deform if it were wholly free, so its permittivity is only that of a held cell. The other methods weren't tested for that.", "PBEsol": 50.8, "LDA": 50.3, "HSE06": 43.2}, {"member": "n = 2 (Hf28Mg2Mo2O64)", "note": "In every method the tetragonal cell has distorted with the cell's own period, and only 43 to 46% of the Hf and Zr that could have eight bonds keep them. That can halve its permittivity.", "r²SCAN+rVV10": 31.2, "r²SCAN": 33.9, "PBEsol": 33.0, "LDA": 28.9, "HSE06": 33.8}]}, {"quantity": "the monoclinic phase's mean static permittivity", "methods_and_checks": ["DFT, for one domain at 0 K, from structures that the learned potential PET-MAD proposed. Each functional has its own relaxations. Against measurements, the static permittivity of stress-free cells in r²SCAN+rVV10 had errors of −31 to +145% (8 values) in HfO2 and its alloys and −11 to +27% (6 values) in ZrO2 and its alloys."], "members": [{"member": "n = 0 (Hf32O64)", "r²SCAN+rVV10": 17.3, "r²SCAN": 17.6, "PBEsol": 18.2, "LDA": 17.5, "HSE06": 17.0}, {"member": "n = 1 (Hf30MgMoO64)", "r²SCAN+rVV10": 18.1, "r²SCAN": 18.4, "PBEsol": 19.1, "LDA": 18.2, "HSE06": 17.8}, {"member": "n = 2 (Hf28Mg2Mo2O64)", "r²SCAN+rVV10": 19.1, "r²SCAN": 19.6, "PBEsol": 20.2, "LDA": 19.1, "HSE06": 19.1}], "agreement": {"margin": 0.2, "all methods": {"on_each_member's_sign": {"agree": 3, "disagree": 0}, "on_each_pair's_order": {"agree": 3, "disagree": 0}}, "r²SCAN against r²SCAN+rVV10": {"on_each_member's_sign": {"agree": 3, "disagree": 0}, "on_each_pair's_order": {"agree": 3, "disagree": 0}, "mean_difference": 0.367, "mean_absolute_difference_as_percent_of_the_mean_size": 2.0, "mean_absolute_difference_in_changes_between_members_as_percent_of_their_mean_size": 11.1}, "PBEsol against r²SCAN+rVV10": {"on_each_member's_sign": {"agree": 3, "disagree": 0}, "on_each_pair's_order": {"agree": 3, "disagree": 0}, "mean_difference": 1.0, "mean_absolute_difference_as_percent_of_the_mean_size": 5.5, "mean_absolute_difference_in_changes_between_members_as_percent_of_their_mean_size": 11.1}, "LDA against r²SCAN+rVV10": {"on_each_member's_sign": {"agree": 3, "disagree": 0}, "on_each_pair's_order": {"agree": 3, "disagree": 0}, "mean_difference": 0.1, "mean_absolute_difference_as_percent_of_the_mean_size": 0.6, "mean_absolute_difference_in_changes_between_members_as_percent_of_their_mean_size": 11.1}, "HSE06 against r²SCAN+rVV10": {"on_each_member's_sign": {"agree": 3, "disagree": 0}, "on_each_pair's_order": {"agree": 3, "disagree": 0}, "mean_difference": -0.2, "mean_absolute_difference_as_percent_of_the_mean_size": 1.1, "mean_absolute_difference_in_changes_between_members_as_percent_of_their_mean_size": 16.7}}}]}